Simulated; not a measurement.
{"formula": "HgCd2S3", "space_group": "Cmc2_1", "property": "point defect", "of": {"defect": "Hg on Cd's site"}, "method": {"name": "HSE06 supercell at one k-point, with the atoms held where r²SCAN+rVV10 left them after a search in PBEsol, and corrected for its size", "program": "VASP 6.6.1, with our DFT code for the band gap and the permittivities, and pydefect 0.10.1 for the correction"}, "notes": ["Charges from +2 to −2 were calculated, in a supercell of 48 atoms whose images lie 9.9 Å apart. There, at one mean-value k-point, away from Γ, VASP relaxed 17 defect structures with PBEsol, and then, with r²SCAN+rVV10, the best at each charge that the defect held. A relaxation stops, often at its first step in the second functional, once it is predicted to gain under 4 meV more in the first or 8 meV in the second, and that gain is counted. One that runs out of steps may have up to 50 meV left. The size correction (after Kumagai and Oba) uses a static permittivity of 11.0 to 12.2 by axis.", "An electron that might trap itself beside it wasn't sought. Only the nearest neighbours are listed, so longer bonds may be left out.", "The remaining notes are on the crystal's structure and ground state.", "Without spin–orbit coupling, a narrow gap in r²SCAN+rVV10 of a compound of Sb, Te, Hg or Tl can be too wide as well as too narrow."], "values": {"host_band_gap_eV": 1.61, "stable_charges": [0], "transition_levels": []}, "structure": {"cell": {"a": 12.447, "b": 7.189, "c": 6.767}, "sites": [["Hg", "4a", 0, 0.1678, 0], ["Cd", "8b", 0.1669, 0.3331, 0.4997], ["S", "4a", 0, 0.1683, 0.6216], ["S", "8b", 0.1679, 0.3351, 0.125]], "relaxed_in": "r²SCAN+rVV10", "starting_structure": "a calculated one from the Alexandria database"}, "ground_state": {"method": "r²SCAN+rVV10", "program": "our DFT code", "energy_above_hull_meV_per_atom": 17, "magnetic_order": "none"}, "notes_on_the_results": {"notes": ["VASP then ran HSE06 on two of the defect's structures and on the perfect cell, with the atoms held. Those are the states that were stable in r²SCAN or might become so, and the hybrid hasn't tested any other charge. The valence-band top is the perfect cell's highest level, moved by r²SCAN's step from its k-point to the true top, and the gap of 1.6 eV is HSE06's by our DFT code. These values leave out spin–orbit coupling, which narrows the ground state's gap by 0.02 eV.", "The defect is neutral at every Fermi level, with no level found in the gap. No positive state was found to be stable in the gap (though the crossing (+2/0) lies only 0.05 eV inside the valence band). No negative state was found to be stable in the gap.", "Counting from the valence-band top, the study from r²SCAN+rVV10's energies, in the same gap, has no level in the gap.", "At a charge of 0, it has 4 S at 2.55 Å, where Cd had 4 S at 2.53 Å."], "on_the_method": {"known_error": "This sort of defect wasn't checked systematically, but donors' levels deeper than 0.1 eV were 0.3 eV from measured ones on average, and anion vacancies' 0.5 eV."}}, "run_times": {"this_property": ["Our DFT code, r²SCAN single point, 2 runs (12 atoms): 9 s (36 k-points) and 24 s (128 k-points) on 4 vCPUs (AMD EPYC).", "Our DFT code, r²SCAN single point with band energies, 2 runs (12 atoms, 36 k-points): 11 s (bands at 4 k-points) and 29 s (bands at 55 k-points) on 4 vCPUs (AMD EPYC).", "Our DFT code, HSE06 single point (12 atoms, 64 k-points): 2.5 min on 16 vCPUs (Intel Xeon).", "Our DFT code, r²SCAN single point with band energies (12 atoms, 64 k-points, bands at 4 k-points): 25 s on 4 vCPUs (Intel Xeon).", "Our DFT code, r²SCAN DFPT Γ-point phonons, permittivity and Born charges with their ground state (12 atoms, 96 k-points, 336-point k-mesh for the density and further k-points of its own for the field's response): 4.8 min on 16 vCPUs (Intel Xeon).", "pydefect, finite-size charge corrections, 15 runs: 2 to 3 s each on 4 vCPUs, summing to 33 s.", "Its runs, timed or not, include those on the perfect crystal, and the semilocal search for the defect's structures."]}}